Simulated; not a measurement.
{"material": "Au3Cd", "space_group": "Pm-3m (221)", "method": "Plane-wave PAW DFT in our DFT code, on a perfect, fully ordered crystal, which may really be disordered, or stable only at another pressure or temperature. The main method, r²SCAN, relaxed it at 0 K within its space group, and searched its primitive cell for a lower electronic or magnetic state. Its Fermi surface is in r²SCAN, PBEsol, LAK (the meta-GGA of Lebeda, Aschebrock and Kümmel), HSE06 and r²SCAN with spin–orbit coupling, all from that structure and any moments, with no further search. Spin–orbit coupling is left out unless it's named. The interpolated bands were cut into sheets at a row of energies, for a thermal mean at 295 K, and Chambers's formula was summed over the electrons' semiclassical orbits on them, without magnetic breakdown. Except in any section on phonons, the scattering isn't calculated. Every state is assumed to have either the same mean free path λ or the same relaxation time, whose size then cancels from the weak-field Hall coefficient. In r²SCAN, PBEsol, LAK, HSE06 and r²SCAN with spin–orbit coupling the sheets are the program's coarser ones, since the run with the usual ones failed. The Hall tensors for assumed scattering in r²SCAN, PBEsol, LAK, HSE06 and r²SCAN with spin–orbit coupling, at 295 K, and any bands' parts of them, come instead from further runs, in which our own code summed the weak-field limit of Chambers's formula over the sheets' triangles, with no orbits. Those sheets were cut at the usual accuracy, though in r²SCAN, PBEsol, LAK, HSE06 and r²SCAN with spin–orbit coupling without the program's optional refinement.", "definitions": "The Hall tensor R is that of E = (R B) × J, and is negative for electrons. Its mean is a third of its trace. The Hall density is 1/|eR|, from that mean, and counts the carriers only for a single round pocket. ρλ is the resistivity times an equal path, and its mean is that of the mean conductivity. The Hall mobility is the size of the mean R over the mean resistivity, so in an anisotropic metal it mixes directions. It's left out where the anisotropy is extreme, or puts it above the mobility for every choice of axes. The ballistic conductance is per area of the named plane. x lies along a, y in the plane of a and b, and z at right angles to both.", "tests": "Our tests, as shares of a Hall tensor's largest component (or of 0.5e-10 m³/C, if that is more), for assumed scattering: in the main method, finer meshes and sheets moved about 4,000 metals' tensors at 0 K by a median 0.3%, about one in 100 by over 10%, and the worst by 56%. Our own sum over the triangles stands in for the orbits where the usual sheets failed, where ρλ differs over tenfold between directions, or where the tensors at 0 and 295 K lie very far apart. In PBEsol, VASP with BoltzTraP2 repeated 131 cells of up to 8 atoms within a median 2.5% for equal paths and 5% for equal times, though a tenth were over about 20% off, and the worst 73%. The finer settings moved the mean transverse magnetoresistance at 100 T nm by a median 0.3% of itself and up to 20%, where it's over 0.001%. HSE06's k-mesh is twice as coarse as the others', and neither it nor the phonons' meshes were tested.", "lab_check": "Our Hall coefficients missed their lab check, which was fixed beforehand for equal paths. In 15 nonmagnetic compounds at room temperature, two of them silicides and none an aluminide, the main method's differed from the measured ones by a median 59%, with one sign wrong, and 5 of 14 elements' signs were wrong too. For equal times the compounds' differed by 57%, with no sign wrong. With the phonons' own scattering they differed by 39%, with no sign wrong, in the 14 that gave a value. Most of the measurements are of films or were read off figures, and three doubtful ones were left out. Other studies of three of our worst misses, which we looked for only afterwards, differ from those used by up to tenfold and lie nearer to ours, so these figures may overstate our errors up to twofold.", "series": ["The Au–Cd system: Hall coefficients", "Crystals in Pm-3m with 3 Au and 1 X in the primitive cell: Hall coefficients"], "with_the_phonons'_scattering": {"method": "The linearised Boltzmann equation was solved at 295 K, at each functional's own 0 K lattice and without spin–orbit coupling, with harmonic phonons and their couplings from density-functional perturbation theory. It leaves out thermal expansion, anharmonicity, defects and all other scattering. The mean free path is ρλ over the resistivity, averaged over three axes.", "by_method": {"r²SCAN": {"Hall_coefficient_1e-10_m3_C": -0.497, "resistivity_uohm_cm": 6.21, "mean_free_path_nm": 14.2, "Hall_mobility_cm2_V_s": 8.0, "cell_lengths_A": [4.162, 4.162, 4.162]}, "PBEsol": {"Hall_coefficient_1e-10_m3_C": -0.567, "resistivity_uohm_cm": 5.62, "mean_free_path_nm": 15.8, "Hall_mobility_cm2_V_s": 10.0, "cell_lengths_A": [4.12, 4.12, 4.12]}, "RPBE": {"Hall_coefficient_1e-10_m3_C": -0.555, "resistivity_uohm_cm": 7.23, "mean_free_path_nm": 12.6, "Hall_mobility_cm2_V_s": 7.7, "cell_lengths_A": [4.247, 4.247, 4.247]}}, "the_resistivity's_lab_check": "This method missed its lab check. At room temperature the main method differed from the measured phonon-limited resistivities of 10 compounds by a factor of 1.6 on average (7 too low). Studies of one compound can differ by 70%. It differed from 16 less certain values, most of which include defects' resistance, by a factor of 1.9 on average (15 too low)."}, "Hall_coefficient_at_295_K_for_assumed_scattering_1e-10_m3_C": {"r²SCAN": {"equal_mean_free_paths": -0.644, "equal_relaxation_times": -0.366}, "PBEsol": {"equal_mean_free_paths": -0.751, "equal_relaxation_times": -0.351}, "LAK": {"equal_mean_free_paths": -0.516, "equal_relaxation_times": -0.378}, "HSE06": {"equal_mean_free_paths": -0.582, "equal_relaxation_times": -0.37}, "r²SCAN with spin–orbit coupling": {"equal_mean_free_paths": -0.562, "equal_relaxation_times": -0.26}}, "its_mean_for_equal_paths": {"sign": "All 5 methods with a value have it negative, though they share that assumption.", "range_across_methods_1e-10_m3_C": 0.235, "as_percent_of_their_mean_size": 38.0}, "from_that_mean": {"r²SCAN": {"sign": "as of electrons", "Hall_density_1e22_per_cm3": 9.69, "Hall_density_per_atom": 1.75, "Hall_mobility_for_each_nm_of_path_cm2_V_s": 0.731}, "PBEsol": {"sign": "as of electrons", "Hall_density_1e22_per_cm3": 8.31, "Hall_density_per_atom": 1.5, "Hall_mobility_for_each_nm_of_path_cm2_V_s": 0.838}, "LAK": {"sign": "as of electrons", "Hall_density_1e22_per_cm3": 12.1, "Hall_density_per_atom": 2.18, "Hall_mobility_for_each_nm_of_path_cm2_V_s": 0.597}, "HSE06": {"sign": "as of electrons", "Hall_density_1e22_per_cm3": 10.7, "Hall_density_per_atom": 1.93, "Hall_mobility_for_each_nm_of_path_cm2_V_s": 0.656}, "r²SCAN with spin–orbit coupling": {"sign": "as of electrons", "Hall_density_1e22_per_cm3": 11.1, "Hall_density_per_atom": 2.0, "Hall_mobility_for_each_nm_of_path_cm2_V_s": 0.62}}, "by_band_in_r²SCAN_for_equal_paths": {"about": "The bands near the Fermi level, upwards in energy, but for those with next to no part. Two that a screw axis sticks together on a face of the zone count as one.", "bands": [{"percent_of_the_conductivity": 5.7, "part_of_the_mean_Hall_coefficient_1e-10_m3_C": 0.638}, {"percent_of_the_conductivity": 69.8, "part_of_the_mean_Hall_coefficient_1e-10_m3_C": -0.38}, {"percent_of_the_conductivity": 24.4, "part_of_the_mean_Hall_coefficient_1e-10_m3_C": -0.902}]}, "magnetoresistance": {"about": "The rise of the resistivity in a field, in % and to no finer than 0.001, for equal paths. It depends only on the field times the path. A mean is over fields and currents along x, y and z. These values have no lab check.", "transverse_mean": {"r²SCAN": {"100 T nm": 2.4, "1000 T nm": 42.0}, "PBEsol": {"100 T nm": 2.3, "1000 T nm": 41.0}, "LAK": {"100 T nm": 2.6, "1000 T nm": 43.0}, "HSE06": {"100 T nm": 2.3, "1000 T nm": 42.0}, "r²SCAN with spin–orbit coupling": {"100 T nm": 2.1, "1000 T nm": 41.0}}, "longitudinal_mean": {"r²SCAN": {"100 T nm": 1.3, "1000 T nm": 17.0}, "PBEsol": {"100 T nm": 1.2, "1000 T nm": 17.0}, "LAK": {"100 T nm": 1.5, "1000 T nm": 18.0}, "HSE06": {"100 T nm": 1.2, "1000 T nm": 17.0}, "r²SCAN with spin–orbit coupling": {"100 T nm": 1.2, "1000 T nm": 17.0}}}, "Fermi_surface": {"r²SCAN": {"rho_lambda_1e-16_ohm_m2": 8.81, "mean_speed_1e5_m_s": 13.7, "ballistic_conductance_1e15_S_m2": {"(001)": 0.835, "(110)": 0.876, "(111)": 0.849}}, "PBEsol": {"rho_lambda_1e-16_ohm_m2": 8.96, "mean_speed_1e5_m_s": 12.5, "ballistic_conductance_1e15_S_m2": {"(001)": 0.819, "(110)": 0.861, "(111)": 0.833}}, "LAK": {"rho_lambda_1e-16_ohm_m2": 8.65, "mean_speed_1e5_m_s": 14.4, "ballistic_conductance_1e15_S_m2": {"(001)": 0.85, "(110)": 0.891, "(111)": 0.868}}, "HSE06": {"rho_lambda_1e-16_ohm_m2": 8.88, "mean_speed_1e5_m_s": 15.5, "ballistic_conductance_1e15_S_m2": {"(001)": 0.823, "(110)": 0.869, "(111)": 0.841}}, "r²SCAN with spin–orbit coupling": {"rho_lambda_1e-16_ohm_m2": 9.06, "mean_speed_1e5_m_s": 12.7, "ballistic_conductance_1e15_S_m2": {"(001)": 0.809, "(110)": 0.851, "(111)": 0.827}}}, "at_0_K": {"Hall_coefficient_1e-10_m3_C": {"r²SCAN": {"equal_mean_free_paths": -0.65, "equal_relaxation_times": -0.369}}, "largest_change_of_a_component_with_finer_meshes_and_sheets_in_r²SCAN": {"equal_mean_free_paths": {"1e-10_m3_C": 0.001, "percent_of_the_largest_component": 0.1}, "equal_relaxation_times": {"1e-10_m3_C": 0.001, "percent_of_the_largest_component": 0.2}}}, "copper_calculated_likewise": {"Hall_coefficient_at_295_K_1e-10_m3_C": {"with_the_phonons'_scattering": {"r²SCAN": -0.399, "PBEsol": -0.389, "RPBE": -0.477}, "equal_mean_free_paths": {"r²SCAN": -0.357, "PBEsol": -0.358, "LAK": -0.35, "HSE06": -0.375}, "equal_relaxation_times": {"r²SCAN": -0.452, "PBEsol": -0.453, "LAK": -0.444, "HSE06": -0.472}}, "transverse_magnetoresistance_at_100_T_nm_percent": {"r²SCAN": 0.027, "PBEsol": 0.027, "LAK": 0.027, "HSE06": 0.028}}, "structure_in_r²SCAN": {"conventional_cell": {"lengths_A": [4.1618, 4.1618, 4.1618], "angles_deg": [90.0, 90.0, 90.0]}, "primitive_vectors_A": [[4.1618, 0.0, 0.0], [0.0, 4.1618, 0.0], [0.0, 0.0, 4.1618]], "fractional_sites": [["Au", 0.0, 0.5, 0.5], ["Au", 0.5, 0.0, 0.5], ["Au", 0.5, 0.5, 0.0], ["Cd", 0.0, 0.0, 0.0]]}, "run_times": ["r²SCAN relaxation of the crystal, with a search for lower electronic states, in our DFT code (4 atoms): 20 s on 32 vCPUs (Intel Xeon).", "r²SCAN Fermi sheets at 295 K, with their orbits in a magnetic field, in our DFT code, in which at least one calculation stopped for want of memory: 72 s on 16 vCPUs (AMD EPYC).", "r²SCAN Fermi sheets at 295 K, with their orbits in a magnetic field, in our DFT code (4 atoms): 37 s on 16 vCPUs (Intel Xeon).", "r²SCAN Fermi sheets at 0 K, with their orbits in a magnetic field, in our DFT code, 2 runs (4 atoms): 15 to 98 s each on 16 vCPUs (AMD EPYC, AMD EPYC 9755).", "PBEsol Fermi sheets at 295 K, with their orbits in a magnetic field, in our DFT code, in which at least one calculation stopped for want of memory: 53 s on 16 vCPUs (AMD EPYC 9755).", "PBEsol Fermi sheets at 295 K, with their orbits in a magnetic field, in our DFT code (4 atoms): 27 s on 16 vCPUs (AMD EPYC 9755).", "LAK Fermi sheets at 295 K, with their orbits in a magnetic field, in our DFT code, in which at least one calculation stopped for want of memory: 24 s on 16 vCPUs (Intel Xeon).", "LAK Fermi sheets at 295 K, with their orbits in a magnetic field, in our DFT code (4 atoms): 28 s on 16 vCPUs (AMD EPYC).", "HSE06 Fermi sheets at 295 K, with their orbits in a magnetic field, in our DFT code, in which at least one calculation stopped for want of memory: 87 s on 16 vCPUs (Intel Xeon).", "HSE06 Fermi sheets at 295 K, with their orbits in a magnetic field, in our DFT code (4 atoms): 34 s on 16 vCPUs (Intel Xeon).", "r²SCAN with spin–orbit coupling Fermi sheets at 295 K, with their orbits in a magnetic field, in our DFT code, in which at least one calculation stopped for want of memory: 47 s on 16 vCPUs (AMD EPYC).", "r²SCAN with spin–orbit coupling Fermi sheets at 295 K, with their orbits in a magnetic field, in our DFT code (4 atoms): 96 s on 16 vCPUs (Intel Xeon).", "r²SCAN phonons and their Hall coefficient, in our DFT code (4 atoms): 409 s on 32 vCPUs (AMD EPYC).", "PBEsol relaxation of the crystal, with a search for lower electronic states, in our DFT code (4 atoms): 19 s on 32 vCPUs (Intel Xeon).", "PBEsol phonons and their Hall coefficient, in our DFT code (4 atoms): 375 s on 32 vCPUs (AMD EPYC).", "RPBE relaxation of the crystal, with a search for lower electronic states, in our DFT code (4 atoms): 46 s on 32 vCPUs (Intel Xeon).", "RPBE phonons and their Hall coefficient, in our DFT code (4 atoms): 431 s on 32 vCPUs (Intel Xeon).", "r²SCAN Fermi sheets at 295 K, for the sum over their triangles, in our DFT code (4 atoms): 17 s on 16 vCPUs (AMD EPYC).", "PBEsol Fermi sheets at 295 K, for the sum over their triangles, in our DFT code (4 atoms): 12 s on 16 vCPUs (AMD EPYC).", "LAK Fermi sheets at 295 K, for the sum over their triangles, in our DFT code (4 atoms): 26 s on 16 vCPUs (AMD EPYC).", "HSE06 Fermi sheets at 295 K, for the sum over their triangles, in our DFT code (4 atoms): 51 s on 16 vCPUs (Intel Xeon).", "r²SCAN with spin–orbit coupling Fermi sheets at 295 K, for the sum over their triangles, in our DFT code (4 atoms): 113 s on 16 vCPUs (Intel Xeon)."]}